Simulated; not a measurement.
{"formula": "Y3Sc2Zn3", "space_group": "Immm", "property": "optical response and colour of a metal", "method": {"name": "r²SCAN", "program": "dft", "known_error": "In our tests on 21 metals, its reflectance near 633 nm missed the measured one by 4 percentage points in the median, but by 19 to 28 in copper, TiN and AuAl₂, and in an earlier test by 38 in VN."}, "notes": ["The spectrum is that of independent particles, without local fields or spin–orbit coupling. The free electrons' damping isn't calculated, but taken as 0.1 eV. The transitions between bands are smeared by 0.1 eV, and their lifetimes, which would smooth peaks and dips, are left out.", "A reflectance is a flat surface's at normal incidence, and the colour is that of its mirror reflection in daylight. They and ε are means over polarisations. The film is free-standing and has that mean ε, and the sunlight is AM1.5G. The sphere is far smaller than the wavelength, and a value for a range is a mean over photon energy. The dip is the lowest clear local minimum from 390 to 750 nm, and its place is only rough.", "The lowest plasmon is taken as the first energy at which ε₁ rises through zero with an ε₂ under 2, or under 5 if that zero is sharp. The strongest peak of energy loss can lie far higher. Over 8 eV ε₁ often grazes zero, so the plasmon can be many eV wide, and another zero could have counted. Its energy hasn't been tested against measurement."], "values": {"unscreened_plasma_energy_of_free_electrons_eV": 2.86, "least_unscreened_plasma_energy_over_polarisations_eV": 2.22, "polarisation_of_plasmon_and_onset": "along a", "lowest_plasmon_eV": 13.0, "interband_onset_eV": null, "reflectance_percent": {"450 nm": 46, "550 nm": 50, "633 nm": 49, "650 nm": 50}, "permittivity_at_633_nm": {"ε1": 0.84, "ε2": 16}, "dip_in_reflectance": {"wavelength_nm": 420, "reflectance_percent": 45}, "interband_ε2": {"0.5 eV": 47, "0.75 eV": 26, "1 eV": 27, "1.25 eV": 21, "1.5 eV": 17, "2 eV": 16, "3 eV": 12, "5 eV": 4.8}, "colour_CIELAB": {"L*": 76, "a*": -2, "b*": 3, "C*": 4}, "sunlight_absorbed_by_an_opaque_piece_percent": 47, "daylight_through_a_10_nm_film_percent": 28, "width_of_hyperbolic_range_eV": 0.0, "absorption_of_a_small_sphere_in_water_um2_per_um3": {"400 to 700 nm": 18, "700 to 1350 nm": 6.9}, "mean_interband_ε2_from_800_to_2500_nm": 25}, "structure": {"cell": {"a": 3.515, "b": 5.059, "c": 20.888}, "sites": [["Y", "2a", 0, 0, 0], ["Y", "4j", 0.5, 0, 0.3786], ["Sc", "4i", 0, 0, 0.2307], ["Zn", "2c", 0.5, 0.5, 0], ["Zn", "4j", 0.5, 0, 0.1233]], "relaxed_in": "r²SCAN", "starting_structure": "a calculated one from the Alexandria database"}, "ground_state": {"method": "r²SCAN", "program": "dft", "energy_above_hull_meV_per_atom": 29, "magnetic_order": "none"}, "notes_on_the_results": {"notes": ["The free electrons' plasma energy is 2.86 eV (3.4 along a, 2.9 along b and 2.2 along c). The plasmon is given for light polarised along a, where the crystal conducts best. That polarisation's ε₁ first rises through zero at 0.89 eV, but with an ε₂ of 24 that is too damped to count as a plasmon. The lowest zero that is sharp, or has little loss, is the plasmon at 13.00 eV.", "Up to 8 eV, the mean ε₂ of the transitions between bands has a local peak of 5.6 at 5.8 eV. For light polarised along a, the ε₂ of the transitions between bands is already over 1 at 0.3 eV, the lowest energy that is looked at, so no onset is given. A clear window, in which it stays under 1 just above the plasmon, is looked for only where the plasmon lies under 5 eV.", "At 633 nm, by axis, ε is −1.1 + 16i along a, 2.4 + 18i along b and 1.2 + 14i along c. Depending on the polarisation, it reflects 51% along a, 50% along b and 47% along c, a contrast of 5 points by the unrounded values.", "The absorption of a small sphere of it in water has no strong, clear peak between 0.5 and 5 eV, but rises to 103 μm² per μm³ by 5 eV. The sphere's plasmon needs ε₁ near −3.5 and a small ε₂.", "From 1.73 eV to 2.49 eV, ε₁ is negative for one polarisation and positive for another, and that is the widest of several such stretches. But to count as hyperbolic it has to be larger in size than ε₂ in both, and no such range is 0.05 eV wide. Within that stretch it comes nearest at 2.28 eV, where ε is −0.95 + 14i along a, −1.6 + 19i along b and 1.2 + 15i along c."]}, "run_times": {"this_property": ["r²SCAN single point with independent-particle optics (8 atoms, 400 k-points, 125 bands, k·p interpolation between the k-points): 2.0 min on 4 vCPUs (AMD EPYC)."]}}